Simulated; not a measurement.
{"formula": "CuSn(SO4)2", "space_group": "P-1", "property": "magnetic ordering temperature, exchange couplings and magnons", "method": {"name": "r²SCAN+U (U = 3 eV on Cu) fit to collinear orders' energies, with a classical Monte Carlo", "program": "The DFT code and UppASD 6.0.2", "known_error": "Our tests had too few crystals with such spins to give its error."}, "notes": ["The couplings are from the energies of collinear orders, with the relaxed crystal held. 17 runs were made, in cells of up to 48 atoms. The k-meshes have 20 to 36 points.", "The magnons are from linear spin-wave theory without anisotropy.", "Without a U, this fit gave KCuF₃ five times its measured temperature, so with spins on Cu its temperatures may be far too high.", "The Curie–Weiss temperature is much rougher than an ordering temperature, and can have the wrong sign where couplings compete.", "A coupling's neighbours are the number of such pairs that an atom of its first site has, on average.", "With the same couplings, quantum spins S would have mean-field and Curie–Weiss temperatures (S + 1)/S times as large as these classical ones.", "With a U the couplings and magnons may still be too strong. Classical spins order too low, which can hide that in the temperature.", "The values leave out spin–orbit coupling.", "The remaining notes are on the crystal's structure and ground state.", "In our tests on ten oxides and oxychlorides of divalent Cu, the gap in r²SCAN with a U missed measured ones by 0.4 eV on average, and was from 1.0 too narrow to 0.4 too wide.", "r²SCAN+U can choose the wrong magnetic order, or give one to a crystal that really has none.", "With a U, an order of the d orbitals can distort a crystal far more than it really does."], "caution": "Some of these results are doubtful; see the notes after them.", "values": {"neel_temperature_K": 0.73, "mean_field_temperature_K": 1.9, "curie_weiss_temperature_K": -2.0, "model_keeps_the_order": true, "magnon_bandwidth_meV": 1.0, "fastest_magnon_speed_km_per_s": 0.67, "slowest_magnon_speed_km_per_s": 0.13, "mean_spins_with_what_they_induce_μB": {"Cu": 1.0}, "chief_couplings": [{"pair": "Cu–Cu", "distance_Å": 4.7, "neighbours": 2, "spins": "opposed", "J_meV": -0.22}, {"pair": "Cu–Cu", "distance_Å": 4.86, "neighbours": 2, "spins": "opposed", "J_meV": -0.01}, {"pair": "Cu–Cu", "distance_Å": 7.6, "neighbours": 2, "spins": "opposed", "J_meV": -0.01}, {"pair": "Cu–Cu", "distance_Å": 7.63, "neighbours": 2, "spins": "parallel", "J_meV": -0.01}, {"pair": "Cu–Cu", "distance_Å": 7.92, "neighbours": 2, "spins": "opposed", "J_meV": -0.01}]}, "structure": {"cell": {"a": 4.696, "b": 4.789, "c": 7.601, "alpha": 75.73, "beta": 72.37, "gamma": 61.59}, "sites": [["Cu", "1a", 0, 0, 0], ["Sn", "1h", 0.5, 0.5, 0.5], ["S", "2i", 0.2736, 0.2411, 0.2388], ["O", "2i", 0.0019, 0.2545, 0.1705], ["O", "2i", 0.1933, 0.1714, 0.4456], ["O", "2i", 0.291, 0.5495, 0.1916], ["O", "2i", 0.4044, 0.0243, 0.8317]], "relaxed_in": "r²SCAN+U (U = 3 eV on Cu)", "starting_structure": "a calculated one from the Alexandria database"}, "ground_state": {"method": "r²SCAN+U", "program": "dft", "energy_above_hull_meV_per_atom": 81, "magnetic_order": "antiferromagnetic"}, "notes_on_the_results": {"notes": ["They are fitted to E = −Σ J e·e over pairs of unit vectors, so a positive J favours parallel spins. There are 7 couplings, out to 8.3 Å, which take in those of longer bonds. Of the couplings, 2 are too small to tell from none, and taken as none. The fit has no separate term for one bond within that reach, at 8.15 Å, so its coupling is either missing or taken in by others. The fit misses the energies by 0.01 meV per spin, where those energies span 0.51 meV per spin.", "All of one atom's couplings add up to: Cu +0.48 meV. In such a sum each counts as positive where it favours this order. In the model, parallel spins lie 0.50 meV per spin above this order, with the structure held.", "In the model this order is stable against every small turn, so no spiral, canting or other order lies lower.", "The remaining notes are on the crystal's structure and ground state.", "The crystal's relaxation began in space group R-3 with 12 atoms in the primitive cell, and didn't keep that symmetry."]}, "run_times": {"this_property": ["r²SCAN+U single point, 17 runs (spin-polarised): from 10 s (24 atoms, 36 k-points) to 27 s (48 atoms, 3×3×3 k-mesh) on 16 vCPUs (AMD EPYC), summing to 5.6 min.", "UppASD, classical Heisenberg Monte Carlo temperature scan with the model's ground state and spin waves (2 spins and 10 couplings per cell, supercells of some thousands of spins): 24 s on 16 vCPUs (AMD EPYC).", "Together these used 96 vCPU-minutes."]}}